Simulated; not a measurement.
{"formula": "Li2Tm3Ge3", "space_group": "Cmcm", "property": "surface energy and work function", "of": {"face": "(0 0 1)", "terminations": ["TmGe, with Tm at 1.85 Å beneath it as cut", "Tm, with Li at 0.53 Å beneath it as cut"]}, "method": {"name": "r²SCAN on a slab", "program": "our DFT code", "known_error": "In our r²SCAN tests on four faces of Fe and Ni, work functions were 0.25 to 1.0 eV too low, and Fe's mean surface energy matched measurement; other magnets' are untested."}, "notes": ["The slab was started in the crystal's magnetic order, and no other was tried at the face.", "The surface stress is rough: in our test on one face of a metal, it went from 0.8 to 1.9 N/m with the mesh and the thickness.", "The cut breaks 13.0 Tm–Ge (2.88 to 2.98 Å), 13.0 Tm–Tm (3.63 to 3.70 Å), 8.7 Li–Tm (3.29 Å) and 4.3 Li–Ge (2.68 Å) bonds per nm², for the two new faces together.", "The slab's two sides differ, so its energy and stress are their means, and any pair of numbers is in the order of the terminations.", "The slab is bare and stoichiometric. A learned potential (PET-OMat) chose its cut and starting positions, from which r²SCAN relaxed it, with its middle held. A reconstruction may have been missed, and no other thickness was tried.", "The remaining notes are on the crystal's structure and ground state.", "Tm is calculated as trivalent, with its 4f electrons held in the core, so their moment and levels are left out. Its PAW file is pslibrary's, regenerated with an added f projector that was set by agreement with VASP.", "r²SCAN can give a metal moments that are too large, or that the real one lacks, and can choose the wrong order."], "caution": "The crystal's structure or ground state is in some doubt; see the notes after the results.", "values": {"mean_surface_energy_J_per_m2": 1.37, "work_function_eV": [3.3, 3.14], "mean_tensile_surface_stress_averaged_over_directions_N_per_m": 0.6, "outer_atoms_move_out_from_slab_middle_A": [{"Tm": 0.01, "Ge": -0.1}, {"Tm": -0.2}]}, "structure": {"cell": {"a": 4.146, "b": 11.105, "c": 13.917}, "sites": [["Li", "8f", 0, 0.2205, 0.0788], ["Tm", "4c", 0, 0.6387, 0.25], ["Tm", "8f", 0, 0.0721, 0.617], ["Ge", "4c", 0, 0.3315, 0.25], ["Ge", "8f", 0, 0.4011, 0.5452]], "relaxed_in": "r²SCAN", "starting_structure": "a calculated one from the Materials Project", "slab": {"atoms": 16, "thickness_A": 13.9, "surface_cell": {"a": 4.15, "b": 5.93, "gamma": 69.5}}}, "ground_state": {"method": "r²SCAN", "program": "our DFT code", "energy_above_hull_meV_per_atom": 86, "magnetic_order_without_4f_moments": "ferromagnetic", "kind_of_order_is_decided_in_this_method": false}, "notes_on_the_results": {"notes": ["Another cut of this face gives 1.35 J/m².", "The remaining notes are on the crystal's structure and ground state.", "The magnetic order is undecided, since a rougher run with opposed spins, which are slight within the atomic spheres, ended near or below parallel spins and wasn't followed up."]}, "run_times": {"this_property": ["The learned potential PET-OMat, first guess at the structure, which DFT may not use (16 atoms): 10 s on 4 vCPUs (AMD EPYC).", "The learned potential PET-OMat, screening and relaxations of candidate slabs, 3 runs (at most 96 atoms): from 33 s (1 face) to 5.0 min (13 faces) on 16 vCPUs, summing to 7.1 min.", "Our DFT code, r²SCAN relaxation in a fixed cell, 5 runs (spin-polarised, cell with vacuum): from 33 s (16 atoms, 81 k-points, 5 steps) to 5.8 min (80 atoms, 12 k-points, 6 steps) on 16 vCPUs, summing to 12 min.", "Our DFT code, r²SCAN single point, 7 runs (spin-polarised): from 89 s (16 atoms, 196 k-points, cell with vacuum) to 21 min (80 atoms, 20 k-points, cell with vacuum) on 16 vCPUs, summing to 42 min.", "Together these used 16 vCPU-hours.", "These runs were for 4 cuts of its faces together."]}}